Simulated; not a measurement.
{"formula": "Ca3Ni4In2", "space_group": "C2/m", "property": "electric field gradients and quadrupole couplings", "method": {"name": "r²SCAN", "program": "our DFT code", "known_error": "In our tests on 74 crystals, 83 quadrupole couplings of various elements lay typically 10% from the measured ones, and within 25% four times in five, though small ones can be far off."}, "notes": ["The gradients are for atoms at rest. Vzz is the tensor's principal value of largest size. A coupling is the size of eQVzz/h, for the isotope's tabulated quadrupole moment Q (Stone, IAEA, INDC(NDS)-0833, 2021). A site's number counts its element's sites in the structure's order.", "Spin–orbit coupling is left out, which can move the gradients at and beside In. In our tests it moved some heavy elements' by next to nothing, and Bi's in Bi₂Se₃ by over half."], "caution": "Some of these results are doubtful; see the notes after them.", "structure": {"cell": {"a": 10.322, "b": 4.282, "c": 8.412, "beta": 99.53}, "sites": [["Ca", "2a", 0, 0, 0], ["Ca", "4i", 0.3731, 0, 0.6197], ["Ni", "4i", 0.0798, 0, 0.6245], ["Ni", "4i", 0.2541, 0, 0.9205], ["In", "4i", 0.3222, 0, 0.2277]], "relaxed_in": "r²SCAN", "starting_structure": "a calculated one from the Open Quantum Materials Database"}, "values": {"sites": {"Ca1": {"Vzz_1e21_V_per_m2": -3.69, "asymmetry": 0.11, "isotope": "43Ca", "quadrupole_coupling_size_MHz": 3.64, "highest_NQR_line_MHz": 0.779}, "Ca2": {"Vzz_1e21_V_per_m2": -2.43, "asymmetry": 0.65, "isotope": "43Ca", "quadrupole_coupling_size_MHz": 2.4, "highest_NQR_line_MHz": 0.491}, "Ni1": {"Vzz_1e21_V_per_m2": -2.41, "asymmetry": 0.63, "isotope": "61Ni", "quadrupole_coupling_size_MHz": 9.45, "highest_NQR_line_MHz": 5.03}, "Ni2": {"Vzz_1e21_V_per_m2": 2.89, "asymmetry": 0.1, "isotope": "61Ni", "quadrupole_coupling_size_MHz": 11.3, "highest_NQR_line_MHz": 5.67}, "In": {"Vzz_1e21_V_per_m2": 18.9, "asymmetry": 0.14, "Vzz_axis": "at 87° to its shortest bond (to Ni)", "isotope": "115In", "quadrupole_coupling_size_MHz": 352, "highest_NQR_line_MHz": 58.6}}}, "ground_state": {"method": "r²SCAN", "program": "our DFT code", "energy_above_hull_meV_per_atom": 72, "magnetic_order": "none"}, "notes_on_the_results": {"notes": ["By Löwdin's projections, In's p orbital along the axis of Vzz holds 0.89 electrons, and the two across it 0.94 each on average. These counts move charge from anions to cations, so they compare only between sites with like neighbours, and to about 0.03 electron. In our tests an imbalance of under 0.2 electron followed the gradient poorly.", "The gradient at Ni1 and Ni2 is less sure than the known error says. In our repeats of gradients over 0.3 × 10²¹ V/m² that passed our other checks, our DFT code's and VASP's sizes differed by over a quarter at 17 of 48 sites of Ni and 12 of 44 of Ir, against 4% of all others.", "At Ca1, Ca2, Ni1 and Ni2, a coarser mesh of k-points may change the gradient by up to a quarter, or by 0.04 × 10²¹ V/m² where it is small."]}, "run_times": {"this_property": ["Our DFT code, r²SCAN single point with electric field gradients, 2 runs (9 atoms): 36 s (1,176 k-points) and 52 s (2,430 k-points) on 16 vCPUs.", "Our DFT code, r²SCAN single point (9 atoms, 480 k-points): 17 s on 16 vCPUs (AMD EPYC).", "Together these used 28 vCPU-minutes."]}}